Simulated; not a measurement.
{"formula": "C2H12Br4HgN6", "space_group": "C2/c", "property": "spin–orbit splittings at the band edges", "method": {"name": "r²SCAN with spin–orbit coupling", "program": "dft", "known_error": "In our tests on 11 semiconductors with no atom heavier than tellurium, r²SCAN's split-off energies were typically 5% under the measured ones (in Carrier and Wei, arXiv:cond-mat/0403409), while its gaps are usually too narrow, and its spin splittings have had only one test against measurement (Sakano et al., arXiv:1205.3005)."}, "notes": ["The bands, and so the gap, were made self-consistent with spin–orbit coupling, with no atom moved.", "The crystal has an inversion, which with time reversal keeps every level twofold, so no band's spins are split.", "The remaining notes are on the crystal's structure and ground state.", "In a crystal of molecules, the gap in r²SCAN+rVV10 was typically 35 to 45% narrower than by G₀W₀ in our tests."], "caution": "Some of these results are doubtful; see the notes after them.", "values": {"r²SCAN_gap_without_the_coupling_eV": 3.25, "r²SCAN_gap_with_the_coupling_eV": 3.18, "valence_top_at": "Γ", "conduction_bottom_at": "Γ", "valence_spin_splitting_meV": 0, "valence_spin_splitting_coefficient_α_eV_Å": 0, "conduction_spin_splitting_meV": 0, "conduction_spin_splitting_coefficient_α_eV_Å": 0}, "structure": {"cell": {"a": 10.038, "b": 11.022, "c": 13.017, "beta": 112.59}, "sites": [["Hg", "4e", 0, 0.2042, 0.25], ["C", "8f", 0.0573, 0.3236, 0.8989], ["N", "8f", 0.0482, 0.3768, 0.5796], ["N", "8f", 0.0811, 0.2055, 0.9165], ["N", "8f", 0.1424, 0.3887, 0.863], ["H", "8f", 0.013, 0.1539, 0.9386], ["H", "8f", 0.0788, 0.4627, 0.606], ["H", "8f", 0.1192, 0.3255, 0.5607], ["H", "8f", 0.1301, 0.479, 0.8501], ["H", "8f", 0.1528, 0.163, 0.8915], ["H", "8f", 0.2222, 0.3471, 0.8472], ["Br", "8f", 0.1241, 0.0999, 0.4408], ["Br", "8f", 0.1961, 0.359, 0.2258]], "relaxed_in": "r²SCAN+rVV10", "starting_structure": "a measured one from the Crystallography Open Database"}, "ground_state": {"method": "r²SCAN+rVV10", "program": "dft", "energy_above_hull_meV_per_atom": 37, "magnetic_order": "none"}, "notes_on_the_results": {"notes": ["Without the coupling, the valence edge at Γ has three levels within 177 meV. With it, the second pair of levels there lies 84 meV lower than the first, and the third 235 meV lower. The closest fit to one threefold level has a split-off energy of 147 meV. That doesn't count as a value, since without the coupling another level lies only 67 meV beyond them, and may be among those pairs.", "Without the coupling, the conduction edge isn't a threefold level that lies clear of the other bands, so it gets no split-off energy."]}, "run_times": {"this_property": ["r²SCAN single point (50 atoms, 12 k-points): 30 s on 4 vCPUs (Intel Xeon).", "r²SCAN single point (50 atoms, 60 k-points): 8 s on 16 vCPUs (AMD EPYC).", "r²SCAN single point with band energies, 2 runs (50 atoms, 12 k-points): 6 s (bands at 5 k-points) and 12 s (bands at 52 k-points) on 16 vCPUs (AMD EPYC).", "r²SCAN+SOC single point with band energies (50 atoms, 12 k-points, with a search for the band edges over many further k-points): 24 s on 16 vCPUs (AMD EPYC).", "Together these used 15 vCPU-minutes."]}}